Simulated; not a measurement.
{"formula": "Bi2Te3", "space_group": "R-3m", "property": "sound speeds, the Debye temperature, and rough estimates of the thermal conductivity", "method": {"name": "Christoffel's equation for sound, starting from the crystal as relaxed in SCAN", "program": "VASP 6.6.1", "in_general": "The elastic constants, from strained cells in the ground state's own method, give the speeds and the Debye temperature. Cahill's model gives the conductivity of a glass, and Slack's formula a rough one for the crystal, with no scattering calculated and the anharmonicity guessed from Poisson's ratio. In our test on 51 measured crystals, with r²SCAN's elastic constants, Slack's was typically off by a factor of 2.6, either way. The ground state's own program gives the stresses. Our own scripts fit the elastic constants to them, and apply the published formulas."}, "values": {"longitudinal_sound_speed_of_a_polycrystal_in_km/s": null, "shear_sound_speed_of_a_polycrystal_in_km/s": null, "Debye_mean_of_the_sound_speeds_in_km/s": null, "highest_sound_speed_in_any_direction_in_km/s": null, "lowest_sound_speed_in_any_direction_in_km/s": null, "acoustic_impedance_of_a_polycrystal_in_MRayl": null, "Debye_temperature_from_the_elastic_constants_in_K": null, "least_lattice_thermal_conductivity_at_300_K_by_Cahill's_model_in_W/(m_K)": null, "lattice_thermal_conductivity_at_300_K_by_Slack's_formula_in_W/(m_K)": null}, "structure": {"cell": {"a": 4.402, "c": 32.038}, "sites": [["Bi", "6c", 0, 0, 0.3969], ["Te", "3a", 0, 0, 0], ["Te", "6c", 0, 0, 0.2163]], "relaxed_in": "SCAN", "starting_structure": "a measured one from the Crystallography Open Database"}, "notes_on_the_results": {"notes": ["Sound, from the elastic constants by VASP's SCAN: not settled. Two cells with opposite strains lie on average 0.04 meV per atom lower than they would if their stress were linear in the strain, so the stresses give no reliable elastic constants. That happens where the atoms are about to shift off their places, and any strain of that kind tips them."]}, "run_times": {"this_calculation": ["The learned potential PET-OMat, finite-difference Hessian to precondition DFT's relaxation, 5 runs (5 atoms): 9 to 10 s each on 4 vCPUs (AMD EPYC), summing to 47 s.", "VASP, SCAN relaxation in a fixed cell for the elastic constants, 5 runs (5 atoms, 392 k-points): from 3.1 min (3 steps) to 7.3 min (4 steps) on 16 vCPUs (AMD EPYC), summing to 29 min.", "VASP, SCAN single point for the elastic constants (5 atoms, 392 k-points): 1.9 min on 4 vCPUs (Intel Xeon).", "Together these used 7.8 vCPU-hours."]}}